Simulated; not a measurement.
{"formula": "FeTe2", "space_group": "Pa-3", "property": "vacancy", "of": {"defect": "Fe vacancy", "charge": 0}, "method": {"name": "r²SCAN supercell, relaxed in a fixed cell", "program": "dft", "known_error": "In 25 pure metals the vacancy's energy was 0.3 eV from the measured one on average and up to 1.1 eV off; no alloy or metallic compound was checked, and of magnetic compounds only two oxides, whose O vacancies were 0.3 and 0.9 eV too high."}, "notes": ["It is in an antiferromagnetic supercell of 48 atoms that repeats every 11.5 Å.", "In the compound the chemical potential of Fe is at most its element's, and wherever it is lower, the vacancy costs less by as much.", "The values leave out spin–orbit coupling.", "The remaining notes are on the crystal's structure and ground state.", "r²SCAN can give a metal moments that are too large, or that the real one lacks, and can choose the wrong order."], "caution": "The crystal's structure or ground state is in some doubt; see the notes after the results.", "values": {"formation_energy_with_its_atom_put_in_its_element_eV": 0.21, "the_same_with_no_atom_moved_eV": 0.36, "element_as": "ferromagnetic bcc Fe (space group Im-3m)", "change_of_net_moment_muB": 3.9}, "structure": {"cell": {"a": 6.667}, "sites": [["Fe", "4a", 0, 0, 0], ["Te", "8c", 0.3775, 0.3775, 0.3775]], "relaxed_in": "r²SCAN", "starting_structure": "a calculated one from the Materials Project"}, "ground_state": {"method": "r²SCAN", "program": "dft", "energy_above_hull_meV_per_atom": 47, "magnetic_order": "antiferromagnetic"}, "notes_on_the_results": {"notes": ["Relaxing moves the nearest atoms: 6 Te by 0.08 Å outwards on average.", "A learned potential (PET-OMat) gave DFT its first guess, and found no other low minimum by pushing the atoms around this vacancy.", "The remaining notes are on the crystal's structure and ground state.", "Another structure of this formula, one from the Materials Project in space group Pnnm, lies 23 meV per atom below the crystal.", "In its magnetic order, a distortion strains the crystal by up to 0.4% and shifts atoms by up to 0.03 Å, which is averaged out in the structure that is given."]}, "run_times": {"this_property": ["The learned potential PET-OMat, relaxations of a supercell with a vacancy (47 atoms, 1 defect position): 41 s on 16 vCPUs (AMD EPYC).", "r²SCAN relaxation in a fixed cell, 2 runs (16 k-points, spin-polarised): 72 s (48 atoms, 4 steps) and 2.6 min (47 atoms, 6 steps) on 16 vCPUs (AMD EPYC).", "r²SCAN single point, 3 runs (spin-polarised): from 39 s (12 atoms, 432 k-points) to 6.2 min (47 atoms, 108 k-points) on 16 vCPUs (AMD EPYC), summing to 8.4 min.", "r²SCAN single point (12 atoms, 64 k-points, spin-polarised): 35 s on 4 vCPUs (AMD EPYC).", "Together these used 3.5 vCPU-hours.", "Its runs, timed or not, include those on the perfect crystal, but not any shared ones behind its element's energy."]}}